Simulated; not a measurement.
{"material": "amorphous SiO₂/largely crystalline HfO₂ with an oxide layer of 75% B and 25% Lu", "family": "dipole layers between amorphous silica and largely crystalline hafnia", "design": {"dopant": "Lu", "codopant": "B", "share": 75}, "added_cations_1e14_per_cm2": {"B": 5.44, "Lu": 1.81}, "method": "Learned potentials made this structure. NEP89 quenched the two films, and PET-MAD relaxed them, and then, with every mass set to 25 u, melted the middle of the stack at 5000 K, held it at 3200 K for 4.5 ps, cooled it to 1400 K in 9 ps and then to 100 K, and relaxed it. r²SCAN at 500 eV (PAW, Γ point, dipole correction) then relaxed it for up to 12 steps, towards 0.12 eV/Å. Atoms tagged 0 stayed where the potentials put them, and those tagged 2 moved as one body. The undoped stacks' and crystalline oxides' values were calculated beforehand in the DFT code, with the same PAW files. A threshold shift is the vacuum step of a blank, which is the same stack with a layer of HfO₂, less this stack's.", "check_against_measurements": "This method missed its check: for six elements, differences between mean shifts were 0.32 V off, where 0.25 was allowed and predicting no change gives 0.44. That supports a large change's direction, and not its size. The other quantities are unchecked. No measured shift was compared for B. No measured shift was compared for Lu.", "limits": "There is no silicon channel, gate metal or fixed charge, and the layer was put at the interface by hand. The potentials have no explicit long-range electrostatics. PET-MAD's energies favour large dipoles more than r²SCAN's do, so it probably exaggerates differences between layers. The slab's free faces can set its gap. The melt's height is fixed by an assumed volume for each oxide, which the added thickness mostly repeats.", "note": "This is one small glass. Its step scatters from glass to glass by 0.6 to 1.2 V, depending on the layer, so only the mean of many is a prediction. A state's shares are as the DFT code divides it among the atoms, and another division would give other shares.", "zero_of_the_shifts": "The blank only adds HfO₂ to HfO₂, which should shift nothing, yet its vacuum step lies 0.26 ± 0.05 V from that of the stack with no layer, for an unknown cause. So the zero of these shifts is unsure by about that much, and those from the blank were mostly more negative than the measured ones. This layer's mean shift is negative from the blank and positive from the stack with no layer, so the calculation doesn't show which way it moves a threshold.", "threshold_shift_of_all_cells_V": {"mean": -0.133, "standard_error": 0.079, "cells": 128, "mean_from_the_stack_with_no_layer": 0.132}, "r2SCAN": {"vacuum_step_hafnia_less_silica_eV": -1.418, "slab_gap_eV": 3.771, "highest_filled_state_shares": {"O": 0.95, "Si": 0.03, "Hf": 0.01, "B": 0.0, "Lu": 0.0}, "lowest_empty_state_shares": {"O": 0.39, "Si": 0.0, "Hf": 0.6, "B": 0.0, "Lu": 0.0}, "threshold_shift_V": -0.19, "largest_force_left_eV_per_angstrom": 0.093, "dopants": {"B": {"effective_coordination_number": 3.11, "oxygen_bond_angstrom": 1.385, "share_of_its_oxygens_on_Si": 0.28, "share_of_its_oxygens_on_Hf": 0.67}, "Lu": {"effective_coordination_number": 5.3, "oxygen_bond_angstrom": 2.216, "share_of_its_oxygens_on_Si": 0.27, "share_of_its_oxygens_on_Hf": 1.0}}, "Si_O_Si_bridges": 41, "oxygens_on_one_Si": 14, "O_O_bonds": 0}, "structure_from_the_learned_potentials": {"cell_angstrom": [10.5, 10.5, 29.0], "elements": "O O O Si O Si O Si O O O Si Si O Si O Si O O Si O O O Si Si O O O Si Si O Si O Si O Si O Si O Si O O Si O Si O O O O Si O O O O O O O O O O Si O Si O Si O O O O O Si O Hf Hf O Hf O O O O O O Hf O Hf Hf O Hf O Hf O O O O O Hf Hf Hf O O Hf O Hf O O O O Hf Hf O O O Hf O O O Hf O O Hf O O O Hf O O O O O O Hf O Hf O O O Hf O O Hf O O Hf O B O Lu O Lu B B O O O O O O B O B O B O O", "tags": "11101001101000111110100100000011100101010110010010110101001111001000111022211212212212111122111211121212112121212212112221222121211121221212122111111111111111111111", "positions_angstrom": [[2.669, 5.886, 10.146], [0.84, 7.821, 16.055], [4.302, 0.406, 9.928], [3.048, 6.274, 8.614], [6.052, 6.73, 10.36], [3.704, 4.766, 6.149], [3.866, 1.414, 7.659], [2.298, 8.593, 16.245], [0.67, 9.359, 13.017], [5.513, 8.206, 5.534], [6.132, 4.459, 11.668], [8.765, 9.824, 6.467], [5.03, 0.634, 8.476], [2.208, 0.648, 5.71], [1.767, 9.363, 11.813], [3.513, 7.566, 16.482], [5.764, 7.667, 9.091], [7.725, 9.622, 11.709], [8.213, 0.956, 9.934], [8.962, 6.721, 6.658], [4.341, 6.154, 12.265], [8.94, 5.704, 7.938], [10.147, 10.12, 5.622], [2.877, 6.446, 11.672], [7.987, 1.631, 8.454], [7.657, 6.452, 5.688], [0.04, 3.918, 9.095], [5.44, 9.821, 7.585], [5.764, 9.775, 5.978], [8.961, 4.293, 8.734], [1.952, 9.19, 17.78], [6.806, 9.663, 13.061], [0.27, 1.276, 9.305], [3.611, 1.467, 6.059], [2.461, 5.691, 5.546], [5.898, 6.04, 11.814], [8.666, 0.412, 7.657], [10.142, 3.214, 12.912], [1.766, 6.825, 7.793], [0.366, 10.141, 9.173], [6.324, 6.992, 7.732], [8.123, 4.139, 10.105], [3.409, 1.302, 11.004], [6.371, 1.542, 8.526], [6.106, 6.777, 6.126], [10.386, 1.78, 13.571], [8.414, 3.063, 7.804], [5.112, 5.533, 5.723], [1.389, 9.568, 10.269], [1.471, 6.856, 6.184], [6.76, 8.984, 9.446], [9.492, 9.336, 9.606], [4.819, 0.511, 5.382], [2.551, 0.333, 12.108], [8.879, 8.308, 7.063], [6.868, 2.135, 11.601], [3.632, 4.993, 7.77], [3.628, 3.132, 5.736], [2.666, 8.046, 11.822], [0.284, 3.072, 11.438], [8.016, 9.826, 10.148], [5.632, 8.603, 13.338], [1.202, 9.896, 6.129], [1.726, 8.403, 5.649], [7.481, 3.622, 11.522], [1.096, 9.805, 7.733], [4.09, 7.516, 8.813], [7.354, 10.024, 5.65], [8.604, 3.697, 12.687], [2.397, 2.342, 10.233], [0.772, 2.683, 9.976], [10.402, 6.494, 5.916], [4.085, 9.408, 23.184], [9.342, 9.404, 23.196], [5.232, 0.656, 23.618], [2.973, 9.556, 19.487], [1.601, 7.705, 19.916], [0.306, 2.404, 21.799], [3.349, 3.599, 16.844], [5.557, 5.907, 21.799], [5.228, 4.158, 23.613], [6.068, 8.536, 16.322], [4.081, 5.905, 23.183], [8.088, 2.404, 21.613], [6.586, 7.315, 14.599], [1.423, 0.656, 22.081], [7.026, 6.465, 12.865], [0.289, 7.712, 18.17], [8.261, 4.605, 16.209], [8.273, 5.852, 19.486], [0.309, 9.405, 21.8], [8.083, 5.907, 21.612], [9.367, 7.644, 19.677], [6.913, 4.216, 19.981], [4.483, 5.707, 18.231], [1.418, 7.654, 22.077], [3.686, 5.545, 16.2], [2.714, 2.135, 19.443], [5.399, 5.927, 15.407], [2.792, 0.66, 23.556], [9.243, 0.77, 16.948], [10.485, 7.65, 23.611], [2.955, 6.102, 19.467], [5.228, 7.656, 23.614], [2.246, 2.014, 15.379], [1.588, 0.631, 20.001], [8.046, 0.656, 23.574], [5.706, 7.407, 18.153], [4.082, 2.405, 23.185], [4.002, 0.708, 19.069], [2.831, 5.902, 21.594], [4.516, 1.995, 11.954], [1.419, 4.154, 22.078], [2.837, 9.416, 21.596], [6.075, 0.62, 13.166], [5.563, 9.408, 21.804], [7.901, 2.481, 19.498], [7.486, 0.06, 16.395], [2.788, 4.157, 23.552], [9.34, 2.401, 23.195], [0.303, 5.902, 21.795], [9.406, 4.029, 19.375], [8.043, 7.656, 23.569], [6.673, 4.156, 22.095], [10.485, 4.152, 23.613], [6.709, 9.347, 18.291], [2.835, 2.403, 21.595], [10.384, 10.458, 15.489], [2.789, 7.658, 23.546], [7.001, 0.715, 20.058], [8.312, 9.562, 19.498], [9.519, 9.284, 17.77], [9.337, 5.902, 23.194], [1.668, 2.258, 17.699], [8.042, 4.155, 23.569], [8.092, 9.413, 21.613], [1.359, 0.627, 14.282], [10.489, 0.653, 23.616], [1.701, 6.007, 17.936], [6.677, 0.657, 22.098], [6.79, 7.405, 19.931], [5.562, 2.406, 21.805], [6.672, 7.657, 22.096], [9.796, 2.816, 16.594], [2.472, 2.606, 16.557], [7.684, 2.564, 17.444], [9.846, 8.526, 14.652], [1.729, 5.701, 12.523], [0.477, 4.196, 17.983], [1.504, 5.11, 13.743], [6.768, 9.555, 16.91], [2.304, 5.332, 14.807], [7.323, 6.25, 17.69], [8.451, 6.932, 15.591], [9.635, 6.029, 17.608], [7.897, 9.12, 14.16], [4.15, 7.938, 19.407], [5.815, 1.594, 12.248], [2.533, 9.704, 15.143], [8.422, 5.962, 16.654], [2.004, 4.147, 19.804], [8.524, 3.394, 16.714], [0.397, 4.313, 13.841], [9.249, 0.907, 18.988]]}, "structure_after_r2SCAN": {"cell_angstrom": [10.5, 10.5, 29.0], "elements": "O O O Si O Si O Si O O O Si Si O Si O Si O O Si O O O Si Si O O O Si Si O Si O Si O Si O Si O Si O O Si O Si O O O O Si O O O O O O O O O O Si O Si O Si O O O O O Si O Hf Hf O Hf O O O O O O Hf O Hf Hf O Hf O Hf O O O O O Hf Hf Hf O O Hf O Hf O O O O Hf Hf O O O Hf O O O Hf O O Hf O O O Hf O O O O O O Hf O Hf O O O Hf O O Hf O O Hf O B O Lu O Lu B B O O O O O O B O B O B O O", "tags": "11101001101000111110100100000011100101010110010010110101001111001000111022211212212212111122111211121212112121212212112221222121211121221212122111111111111111111111", "positions_angstrom": [[2.661, 5.926, 10.154], [0.85, 8.02, 16.03], [4.316, 0.416, 9.931], [3.048, 6.274, 8.614], [6.064, 6.778, 10.376], [3.704, 4.766, 6.149], [3.866, 1.414, 7.659], [2.311, 8.784, 16.218], [0.716, 9.477, 13.005], [5.513, 8.206, 5.534], [6.142, 4.511, 11.665], [8.765, 9.824, 6.467], [5.03, 0.634, 8.476], [2.208, 0.648, 5.71], [1.819, 9.453, 11.81], [3.523, 7.756, 16.468], [5.766, 7.681, 9.085], [7.683, 9.652, 11.677], [8.213, 0.977, 9.936], [8.962, 6.721, 6.658], [4.334, 6.19, 12.26], [8.94, 5.704, 7.938], [10.147, 10.12, 5.622], [2.885, 6.533, 11.66], [7.987, 1.631, 8.454], [7.657, 6.452, 5.688], [0.04, 3.918, 9.095], [5.44, 9.821, 7.585], [5.764, 9.775, 5.978], [8.961, 4.293, 8.734], [1.966, 9.399, 17.74], [6.762, 9.732, 13.017], [0.274, 1.299, 9.328], [3.611, 1.467, 6.059], [2.461, 5.691, 5.546], [5.894, 6.086, 11.826], [8.666, 0.412, 7.657], [10.177, 3.342, 12.894], [1.766, 6.825, 7.793], [0.378, 10.165, 9.176], [6.324, 6.992, 7.732], [8.122, 4.166, 10.096], [3.446, 1.375, 10.964], [6.371, 1.542, 8.526], [6.106, 6.777, 6.126], [10.379, 1.908, 13.566], [8.414, 3.063, 7.804], [5.112, 5.533, 5.723], [1.415, 9.619, 10.272], [1.471, 6.856, 6.184], [6.78, 8.996, 9.41], [9.508, 9.358, 9.617], [4.819, 0.511, 5.382], [2.596, 0.43, 12.091], [8.879, 8.308, 7.063], [6.952, 2.199, 11.681], [3.632, 4.993, 7.77], [3.628, 3.132, 5.736], [2.734, 8.143, 11.811], [0.366, 3.152, 11.446], [8.019, 9.844, 10.126], [5.61, 8.651, 13.315], [1.202, 9.896, 6.129], [1.726, 8.403, 5.649], [7.506, 3.7, 11.533], [1.096, 9.805, 7.733], [4.09, 7.516, 8.813], [7.354, 10.024, 5.65], [8.656, 3.856, 12.659], [2.422, 2.387, 10.184], [0.791, 2.712, 9.975], [10.402, 6.494, 5.916], [4.076, 9.638, 23.145], [9.333, 9.634, 23.157], [5.223, 0.885, 23.579], [2.969, 9.784, 19.452], [1.589, 7.936, 19.879], [0.297, 2.633, 21.761], [3.292, 3.776, 16.868], [5.548, 6.137, 21.76], [5.219, 4.388, 23.574], [6.082, 8.732, 16.285], [4.072, 6.135, 23.145], [8.079, 2.634, 21.574], [6.582, 7.429, 14.6], [1.414, 0.885, 22.043], [7.006, 6.505, 12.902], [0.287, 7.933, 18.139], [8.257, 4.824, 16.18], [8.257, 6.086, 19.455], [0.3, 9.635, 21.762], [8.074, 6.137, 21.574], [9.353, 7.871, 19.64], [6.89, 4.439, 19.946], [4.479, 5.908, 18.23], [1.409, 7.884, 22.039], [3.656, 5.723, 16.217], [2.718, 2.363, 19.4], [5.378, 6.077, 15.436], [2.783, 0.89, 23.518], [9.29, 0.988, 16.902], [10.476, 7.88, 23.572], [2.946, 6.332, 19.435], [5.219, 7.886, 23.576], [2.234, 2.19, 15.361], [1.591, 0.865, 19.962], [8.037, 0.886, 23.536], [5.699, 7.615, 18.112], [4.074, 2.635, 23.147], [3.995, 0.932, 19.042], [2.822, 6.132, 21.556], [4.562, 2.127, 11.851], [1.41, 4.383, 22.04], [2.828, 9.646, 21.557], [5.981, 0.657, 13.101], [5.554, 9.638, 21.766], [7.88, 2.717, 19.443], [7.551, 0.234, 16.353], [2.779, 4.387, 23.513], [9.331, 2.631, 23.157], [0.294, 6.132, 21.757], [9.38, 4.247, 19.327], [8.034, 7.886, 23.53], [6.664, 4.386, 22.056], [10.476, 4.382, 23.575], [6.772, 9.528, 18.245], [2.826, 2.633, 21.556], [10.415, 10.627, 15.457], [2.78, 7.887, 23.508], [7.002, 0.939, 20.014], [8.335, 9.818, 19.466], [9.583, 9.545, 17.772], [9.328, 6.132, 23.156], [1.608, 2.413, 17.674], [8.033, 4.385, 23.53], [8.083, 9.643, 21.575], [1.391, 0.794, 14.248], [10.48, 0.882, 23.577], [1.717, 6.221, 17.893], [6.668, 0.887, 22.06], [6.753, 7.597, 19.901], [5.553, 2.636, 21.766], [6.664, 7.886, 22.057], [9.797, 3.043, 16.554], [2.427, 2.774, 16.551], [7.677, 2.776, 17.39], [9.836, 8.707, 14.624], [1.709, 5.852, 12.522], [0.476, 4.407, 17.952], [1.504, 5.261, 13.742], [6.814, 9.736, 16.863], [2.291, 5.519, 14.808], [7.318, 6.462, 17.66], [8.464, 7.141, 15.582], [9.639, 6.244, 17.58], [7.866, 9.254, 14.126], [4.136, 8.17, 19.352], [5.827, 1.678, 12.214], [2.571, 9.885, 15.111], [8.434, 6.17, 16.638], [1.97, 4.372, 19.772], [8.521, 3.607, 16.669], [0.422, 4.432, 13.839], [9.249, 1.159, 18.948]]}, "run_times": ["melt and quench of 2 cells with the learned potential PET-MAD, 64 runs (164 atoms): 1,990 to 3,538 s each on 4 vCPUs (AMD EPYC, Intel Xeon).", "r²SCAN relaxation, 128 runs (164 atoms): 103 to 1,039 s each on 16 vCPUs (AMD EPYC, Intel Xeon).", "HSE06 single point, 4 runs (164 atoms): 439 to 869 s each on 16 vCPUs (AMD EPYC, Intel Xeon)."]}